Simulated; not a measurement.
{"formula": "MnFeN2", "space_group": "I-42d", "property": "band gap", "method": {"name": "HSE06, without phonons or spin–orbit coupling", "program": "dft", "known_error": "In our tests HSE06 and r²SCAN disagreed on which magnets are half-metals, as on Co₂MnSi and Co₂FeSi, and we have no test of one spin's gap against measurement."}, "notes": ["HSE06 exaggerates a metal's splitting of the spins, and can make a half-metal of one that really has no such gap, or no moments.", "The calculation keeps the crystal's symmetry, so it could miss a gap that needs orbitals or charges to order, or atoms to pair.", "The remaining notes are on the crystal's structure and ground state.", "r²SCAN can give a metal moments that are too large, or that the real one lacks, and can choose the wrong order."], "structure": {"cell": {"a": 4.429, "c": 8.789}, "sites": [["Mn", "4a", 0, 0, 0], ["Fe", "4b", 0, 0, 0.5], ["N", "8d", 0.2349, 0.25, 0.125]], "relaxed_in": "r²SCAN", "starting_structure": "a calculated one from the Alexandria database"}, "values": {"band_gap_eV": 0.0, "gap_of_one_spin_eV": 2.49}, "ground_state": {"method": "r²SCAN", "program": "dft", "energy_above_hull_meV_per_atom": 43, "band_gap_eV": 0.0, "magnetic_order": "ferrimagnetic"}, "notes_on_the_results": {"notes": ["It is a half-metal in HSE06: the majority spin has a gap of 2.49 eV, with the Fermi level about 1.2 eV above the gap's lower edge.", "In r²SCAN it is a half-metal too."]}, "run_times": {"this_property": ["HSE06 single point with band energies, 2 runs (8 atoms, 6×6×6 k-mesh, bands at 11 k-points, spin-polarised): 59 to 66 s each on 16 vCPUs (AMD EPYC).", "PBEsol+U single point, 4 runs (8 atoms, 32 k-points, spin-polarised): 5 to 7 s each on 4 vCPUs (AMD EPYC), summing to 25 s.", "PBEsol+U search for the lowest filling of the orbitals (8 atoms, 32 k-points, spin-polarised, light settings): 5 s on 4 vCPUs (AMD EPYC).", "Together these used 35 vCPU-minutes."]}}